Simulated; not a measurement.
{"formula": "In0.75Gd1.25O3", "space_group": "Ia-3", "property": "random alloy", "of": {"alloy": "(In1-xGdx)2O3", "x": 0.625}, "method": {"name": "r²SCAN on a special quasirandom cell of 40 atoms, at 0 K and without the entropy of mixing; the gap is HSE06's without spin–orbit coupling, from that cell's highest filled level to its lowest empty one", "program": "The DFT code, and icet 4.0 for the arrangement", "known_error": "In our tests on 31 oxides and halides of Zn, Cd, Ga, In, Ge, Sn or Sb, HSE06's gap was nearly always narrower than the measured one, by 0.55 eV on average."}, "notes": ["The gap is that of one small arrangement, whose outermost levels may lie on a few atoms, so it can differ in a larger cell.", "r²SCAN can choose the wrong magnetic order for an end member, or give one to a crystal that really has none.", "The distances are means over each shared site's 6 nearest atoms.", "In is spread evenly over 2 kinds of site, though real atoms may prefer one.", "Our list of phases has no other structure of this formula, so none was compared."], "structure": {"cell": {"a": 10.57}, "sites": [[{"In": 0.375, "Gd": 0.625}, "8a", 0, 0, 0], [{"In": 0.375, "Gd": 0.625}, "24d", 0.2807, 0, 0.25], ["O", "48e", 0.0988, 0.1427, 0.6295]], "relaxed_in": "r²SCAN", "starting_structure": "one between the relaxed In2O3 and Gd2O3, both begun in the structure of In2O3, which is a measured one from the Crystallography Open Database"}, "values": {"band_gap_eV": 3.99, "mixing_energy_meV_per_atom": 45.8, "interaction_parameter_eV_per_shared_site": 0.489, "formation_energy_eV_per_atom": -2.974, "net_spin_moment_μB_per_atom": null, "mean_sizes_of_spin_moments_in_atomic_spheres_μB": {"Gd": 6.84}, "density_g_per_cm3": 7.44, "volume_Å3_per_atom": 14.76, "volume_above_vegards_law_percent": 0.3, "mean_nearest_neighbour_distances_Å": {"In–O": 2.23, "Gd–O": 2.31}}, "ground_state": {"method": "r²SCAN", "program": "dft", "energy_above_hull_meV_per_atom": 49}, "notes_on_the_results": {"notes": ["Among measured and predicted phases the hull is of GdInO3 (P6_3cm) and Gd2O3 (Ia-3), and lies 3 meV per atom below the end members in this structure, from which the mixing energy is taken.", "The cell's spins were started in the ferrimagnetic order that was found for Gd2O3. No other start was tried, so a lower state may exist, and a real alloy's spins may be disordered. The mixing energy is taken from each end member's own lowest state, which for In2O3 has no moments.", "The cell's net moment of 0.35 μB per atom doesn't count as a value, since it depends on how this one arrangement shares the atoms between the two directions of spin.", "The structure is the supercell's average, in In2O3's symmetry, and the atoms lie up to 0.18 Å from its sites. A learned potential took the relaxation's first steps, and DFT finished it.", "The formation energy is relative to ferromagnetic hcp Gd, tetragonal In and O₂ molecules."]}, "run_times": {"this_property": ["The learned potential PET-MAD, first guess at the structure, which DFT may not use (40 atoms): 16 s on 4 vCPUs (Intel Xeon).", "r²SCAN single point, 2 runs (40 atoms, spin-polarised): 43 s (3×3×3 k-mesh) and 53 s (16 k-points, light settings) on 4 vCPUs.", "r²SCAN single point (40 atoms, 5×5×5 k-mesh): 3 s on one H100 GPU.", "r²SCAN single point, 65 runs (spin-polarised): from 22 s (40 atoms, 3×3×3 k-mesh, light settings) to 9.8 min (40 atoms, 4×4×4 k-mesh) on 16 vCPUs, summing to 1.8 h.", "r²SCAN relaxation (40 atoms, 3×3×3 k-mesh, 6 steps): 6 s on one H100 GPU.", "r²SCAN relaxation, 4 runs (40 atoms, spin-polarised): from 91 s (3×3×3 k-mesh, 2 steps) to 14 min (3×3×3 k-mesh, 5 steps) on 16 vCPUs, summing to 21 min.", "r²SCAN single point with band energies (40 atoms, 3×3×3 k-mesh, bands at 25 k-points): 3 s on one H100 GPU.", "r²SCAN single point with band energies (40 atoms, 3×3×3 k-mesh, bands at 2 k-points): 14 s on 4 vCPUs (Intel Xeon 6975P-C).", "r²SCAN single point with band energies, 5 runs (40 atoms, 4×4×4 k-mesh, spin-polarised): from 3.6 min (bands at 22 k-points) to 18 min (bands at 81 k-points) on 16 vCPUs (AMD EPYC), summing to 47 min.", "The learned potential PET-OMat, first guess at the structure, which DFT may not use (40 atoms): 8 s on 4 vCPUs (Intel Xeon).", "The learned potential PET-OMat, relaxations of the shaken end members, with the choice of their supercell (40 atoms): 20 s on 4 vCPUs (Intel Xeon).", "icet and the learned potential PET-OMat, search for a special quasirandom structure, and its relaxation to start DFT from (40 atoms): 29 s on 4 vCPUs (Intel Xeon).", "HSE06 single point with band energies (40 atoms, 18 k-points, bands at 1 k-point, spin-polarised): 9.2 min on 32 vCPUs (AMD EPYC).", "Together these used 51 vCPU-hours and 11 s of an H100.", "Its runs, timed or not, include those on its pure end members."]}}